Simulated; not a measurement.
{"material": "Pa-3 PdAs₂(110) on P6₃/mmc MnBi(10-10)", "family": "joints between two conductors", "design": {"substrate": "MnBi", "film": "PdAs2", "fit": 1}, "method": "One abrupt interface between two stoichiometric slabs in vacuum, at 0 K, with the film strained to the substrate. Indices are on the axes of each space group's standard setting. Each crystal was relaxed beforehand in r²SCAN+rVV10 in VASP. The learned potential PET-MAD ranked its faces and endings, and with D3 chose the arrangement, and but for magnetic metals and some other magnets set the film's thinning and inner displacements and each slab's far face, which DFT holds as they are. r²SCAN+rVV10 in our DFT code (PAW, 480 eV, dipole correction) relaxed up to 6 Å on each side of the interface, and the same atoms of each slab alone, for up to three pairs of endings. The values are those of the pair with the highest work of separation less the cost of its two cuts, which is the potential's less what the bare slabs gain in DFT.", "check_against_measurements": {"summary": "The works were compared with published values for 30 pairs. The 6 pairs of solid elements, whose values rest on estimated surface energies, were 0.27 J/m² off (root mean square), but the 24 of a metal on a carbide, nitride or boride, mostly measured as liquid drops and then raised by 28% (the median by which the solid metals' calculated surface energies exceed their liquids' measured surface tensions), were 1.3 J/m² too high on average, and their differences hardly beat predicting none (1.15 against 1.26 J/m²). The work functions of 41 faces, nearly all of elements, were 0.31 eV off, and 0.11 eV too low on average. Works between other compounds, and the distance, are unchecked. About a fifth of the library was added after this comparison: most of its magnets, ordered alloys and semimetals, every crystal of over 24 atoms, and those with Pr, Nd or a noble gas.", "properties": {"work of separation": {"bar": "missed, with an error in a change of 1.18 J/m², against a bar of 0.45 and 1.44 for predicting no change", "least_change_taken_as_resolved": "1.45 J/m²"}, "contact potential": {"bar": "missed, with an error in a change of 0.41 eV, against a bar of 0.30 and 0.82 for predicting no change", "least_change_taken_as_resolved": "0.45 eV"}}}, "warnings": ["r²SCAN often makes a magnetic metal's moments too large, as it may MnBi's.", "Nothing tests how far the two crystals would react in time, or whether this interface could be grown. Other faces, endings or oxygen contents can give very different values."], "substrate": {"formula": "MnBi", "space_group": "P6_3/mmc", "lattice_lengths_A": [4.28, 4.28, 5.998], "face": "(10-10)", "cells_in_the_ending": 1, "outer_planes_before_relaxing": "Bi, Mn₂ at 1.2 Å, Bi at 2.5 Å", "on_the_relaxed_bare_face": "each element's outermost atom lies at a depth of 0.0 Å for Bi and 1.3 Å for Mn", "bare_work_function_eV": 4.42}, "film": {"formula": "PdAs2", "space_group": "Pa-3", "lattice_lengths_A": [6.01, 6.01, 6.01], "face": "(110)", "cells_in_the_ending": 1, "outer_planes_before_relaxing": "As, Pd₂As₂ at 1.0 Å, As₂ at 2.1 Å (the cut goes through a plane of As₂, and leaves it partly filled, with As)", "on_the_relaxed_bare_face": "each element's outermost atom lies at a depth of 0.0 Å for As and 1.1 Å for Pd", "note": "The lattice lengths are the unstrained crystal's, and the bare levels the strained film's.", "bare_work_function_eV": 4.83}, "fit": "1 cell of PdAs₂(110) on 2 of MnBi(10-10), with [001] along [0001], in 51.3 Å² and 68 atoms; the film is strained by +0.7% and −0.2% in the plane and −0.2% along its normal", "values": {"work_of_separation_J_per_m2": 1.46, "shortest_distance_across_A": 2.55, "contact_potential_eV": 0.42}, "standard_errors": {}, "definitions": {"work_of_separation_J_per_m2": "The energy to part the interface into two relaxed slabs, with the film still strained.", "shortest_distance_across_A": "The shortest distance between an atom of the substrate and one of the film.", "contact_potential_eV": "The film's work function less the substrate's, on the bare faces that join."}, "search": ["the learned potential PET-MAD, with D3's dispersion, relaxed 32 placings, and has a work of separation of 2.16 J/m² for this one", "MnBi ends, before relaxing and in one cell of its face, in Bi, Mn₂ at 1.2 Å, Bi at 2.5 Å", "PdAs₂ ends, before relaxing and in one cell of its face, in As, Pd₂As₂ at 1.0 Å, As₂ at 2.1 Å (the cut goes through a plane of As₂, and leaves it partly filled, with As)", "the potential has no spin, and was given Ti in place of Mn", "in the search, magnetic MnBi kept its bulk's structure throughout"], "other_endings": [], "bonding": "shortest distance across 2.55 Å (As–Mn, the film's atom first); contacts within 1.17 times their covalent radii and 0.7 Å of both atoms' shortest: As–Mn 7.8 per nm² at 2.55–2.71 Å, As–Bi 1.9 per nm² at 2.83 Å, Pd–Bi 7.8 per nm² at 2.90–3.05 Å, Pd–Mn 3.9 per nm² at 2.93–3.06 Å", "magnetism": ["bulk MnBi is ferromagnetic, with 4.0 µB on Mn and 3.9 µB for each formula unit, which came lowest from 6 collinear starts in VASP's r²SCAN before it was relaxed, by 113 meV for each magnetic atom; longer and non-collinear orders weren't tried, and the real crystal's may differ", "in our DFT code's spheres, which differ from VASP's, its magnetic atoms nearest the interface have 3.8 to 4.0 µB on Mn, against 4.2 µB on Mn at the bare face; inside the slab they have 4.1 µB on Mn", "with spins started as in the bulk, the joined cell has 62.7 µB, and its parts 63.0"], "moments_of_the_structures_atoms_bohr_magnetons": [-0.24, 4.21, 4.21, -0.17, -0.17, 4.08, 4.08, -0.16, -0.17, 4.03, 4.07, -0.16, -0.16, 3.98, 4.0, -0.13, -0.24, 4.21, 4.21, -0.17, -0.17, 4.07, 4.08, -0.17, -0.17, 4.1, 4.1, -0.18, -0.16, 3.85, 3.82, -0.07, -0.0, 0.0, -0.0, -0.0, -0.0, 0.0, -0.0, 0.0, -0.0, 0.0, -0.0, -0.0, -0.0, 0.0, 0.0, 0.0, -0.0, 0.0, 0.0, 0.01, 0.0, 0.01, 0.01, 0.0, 0.0, 0.01, 0.01, 0.0, 0.01, 0.03, 0.04, 0.03, 0.04, -0.05, 0.05, -0.11], "structure": {"cell_A": [[0.0, 5.998, 0.0], [-8.56, 0.0, 0.0], [0.0, 0.0, 40.32]], "symbols": "Bi Mn Mn Bi Bi Mn Mn Bi Bi Mn Mn Bi Bi Mn Mn Bi Bi Mn Mn Bi Bi Mn Mn Bi Bi Mn Mn Bi Bi Mn Mn Bi As Pd Pd As As As As Pd Pd As As As As Pd Pd As As As As Pd Pd As As As As Pd Pd As As As As Pd Pd As As As", "substrate_atoms": 32, "positions_from_the_learned_potential_A": [[-4.28, 1.5, 6.75], [-2.14, 0.0, 7.98], [-2.14, 3.0, 7.98], [-0.0, 4.5, 9.22], [-2.14, 1.5, 10.45], [-0.0, 0.0, 11.69], [-0.0, 3.0, 11.69], [-2.14, 4.5, 12.92], [-4.28, 1.5, 14.16], [-2.14, 0.0, 15.39], [-2.14, 3.0, 15.39], [-0.0, 4.5, 16.63], [-2.14, 1.5, 17.87], [-4.28, 0.0, 19.1], [-4.28, 3.0, 19.1], [-2.14, 4.5, 20.34], [-8.56, 1.5, 6.75], [-6.42, 0.0, 7.98], [-6.42, 3.0, 7.98], [-4.28, 4.5, 9.22], [-6.42, 1.5, 10.45], [-4.28, 0.0, 11.69], [-4.28, 3.0, 11.69], [-6.42, 4.5, 12.92], [-8.56, 1.5, 14.16], [-6.42, 0.0, 15.39], [-6.42, 3.0, 15.39], [-4.28, 4.5, 16.63], [-6.42, 1.5, 17.87], [0.0, 0.0, 19.1], [0.0, 3.0, 19.1], [-6.42, 4.5, 20.34], [-5.47, 4.48, 33.57], [-2.15, 2.14, 32.55], [-6.18, 2.34, 32.58], [-3.16, 4.4, 32.57], [-1.25, 5.93, 32.84], [-6.38, 5.97, 31.83], [-8.47, 2.92, 31.79], [-4.3, 5.22, 30.47], [-0.02, 5.21, 30.71], [-3.31, 1.47, 30.57], [-5.23, 2.93, 30.46], [-0.01, 1.56, 29.73], [-2.11, 4.53, 29.46], [-6.47, 2.22, 28.45], [-2.13, 2.22, 28.48], [-7.48, 4.53, 28.51], [-5.51, 5.91, 28.43], [-2.16, 5.91, 27.47], [-4.29, 2.91, 27.33], [-0.03, 5.23, 26.33], [-4.31, 5.22, 26.35], [-7.6, 1.53, 26.33], [-1.0, 2.93, 26.37], [-4.27, 1.52, 25.34], [-6.44, 4.52, 25.24], [-2.14, 2.26, 24.27], [-6.44, 2.22, 24.22], [-3.13, 4.53, 24.23], [-1.18, 5.95, 24.21], [-6.4, 5.93, 23.28], [-0.05, 2.92, 23.08], [-4.24, 5.24, 22.1], [-8.54, 5.24, 22.11], [-3.49, 1.46, 21.2], [-5.06, 2.93, 22.29], [-0.44, 1.51, 21.13]], "relaxed_positions_A": [[-4.28, 1.5, 6.75], [-2.14, 0.0, 7.98], [-2.14, 3.0, 7.98], [0.0, 4.5, 9.22], [-2.14, 1.5, 10.45], [0.0, 0.0, 11.69], [0.0, 3.0, 11.69], [-2.14, 4.5, 12.92], [-4.28, 1.5, 14.16], [-2.14, -0.03, 15.36], [-2.15, 3.0, 15.39], [-0.0, 4.48, 16.66], [-2.18, 1.41, 17.79], [-4.23, 0.0, 19.26], [-4.2, 2.88, 19.19], [-2.1, 4.44, 20.37], [-8.56, 1.5, 6.75], [-6.42, 0.0, 7.98], [-6.42, 3.0, 7.98], [-4.28, 4.5, 9.22], [-6.42, 1.5, 10.45], [-4.28, 0.0, 11.69], [-4.28, 3.0, 11.69], [-6.42, 4.5, 12.92], [-8.56, 1.5, 14.16], [-6.41, -0.02, 15.41], [-6.41, 2.98, 15.43], [-4.27, 4.49, 16.71], [-6.4, 1.44, 17.93], [-0.07, 0.01, 19.13], [-0.08, 2.89, 19.04], [-6.48, 4.41, 20.17], [-5.45, 4.53, 33.54], [-2.13, 2.19, 32.52], [-6.16, 2.38, 32.54], [-3.14, 4.45, 32.54], [-1.23, 5.98, 32.81], [-6.36, 6.01, 31.8], [-8.45, 2.97, 31.75], [-4.28, 5.27, 30.43], [-0.0, 5.26, 30.67], [-3.3, 1.52, 30.53], [-5.21, 2.98, 30.42], [0.01, 1.61, 29.7], [-2.09, 4.58, 29.43], [-6.45, 2.26, 28.42], [-2.11, 2.27, 28.45], [-7.46, 4.57, 28.47], [-5.49, 5.96, 28.4], [-2.14, 5.95, 27.43], [-4.28, 2.96, 27.3], [-0.01, 5.27, 26.31], [-4.29, 5.26, 26.31], [-7.6, 1.57, 26.32], [-0.99, 2.98, 26.33], [-4.26, 1.56, 25.31], [-6.43, 4.6, 25.19], [-2.12, 2.29, 24.23], [-6.43, 2.28, 24.25], [-3.1, 4.56, 24.19], [-1.16, 5.99, 24.18], [-6.4, 6.03, 23.21], [-0.0, 2.99, 23.05], [-4.27, 5.28, 22.09], [-8.5, 5.3, 22.1], [-3.43, 1.5, 21.37], [-5.18, 2.99, 22.25], [-0.54, 1.53, 21.15]], "largest_force_eV_per_A": 0.062}, "run_times": ["structure search with the learned potential PET-MAD and D3 (68 atoms): 162 s on 16 vCPUs (AMD EPYC).", "r²SCAN+rVV10 relaxation of a slab in our DFT code, 3 runs (32 to 68 atoms): 54 to 593 s each on 16 vCPUs (AMD EPYC, Intel Xeon).", "r²SCAN+rVV10 single point of a slab in our DFT code, 3 runs (32 to 68 atoms): 48 to 363 s each on 16 vCPUs (AMD EPYC, Intel Xeon)."]}